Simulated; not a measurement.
{"formula": "TlPuF4", "space_group": "P4/mmm", "property": "refractive index and optical absorption", "method": {"name": "r²SCAN by independent particles, moved to HSE06's gap, without excitons, local fields, phonons or spin–orbit coupling", "program": "dft", "known_error": "In our test on PbTe, whose gap spin–orbit coupling nearly closes, this method falsely made it a solar cell of 28% efficiency."}, "notes": ["Spin–orbit coupling, which is left out, splits a partly filled f shell, and may change the gap and this spectrum markedly.", "The onsets share the error of HSE06's gap. We have no test on such magnets, and in our tests on four magnetic dioxides of actinides HSE06 missed the measured gap by 0.3 eV on average.", "The remaining notes are on the crystal's structure and ground state.", "A partly filled 5f shell has several states in r²SCAN, and a calculation can end in one that is up to 0.1 eV per atom above the lowest, with another gap and another ranking of the magnetic orders.", "r²SCAN puts the filled 5f levels of plutonium too high and the empty ones too low, so the real gap may be much wider than r²SCAN's, as it was by 1.5 to 2 eV in our tests of three dioxides.", "With spin–orbit coupling a gap in r²SCAN is usually too narrow, so it needn't be nearer the real one than the gap without.", "r²SCAN can choose the wrong magnetic order, or give one to a crystal that really has none."], "caution": "Some of these results are doubtful; see the notes after them.", "structure": {"cell": {"a": 4.018, "c": 6.609}, "sites": [["Tl", "1a", 0, 0, 0], ["Pu", "1d", 0.5, 0.5, 0.5], ["F", "4i", 0, 0.5, 0.3012]], "relaxed_in": "r²SCAN", "starting_structure": "a calculated one, made by putting other elements into a structure from the Materials Project or the Crystallography Open Database and relaxing it with the learned potential PET-OMat"}, "values": {"refractive_index_at_long_wavelengths": 1.7, "electronic_permittivity": 2.91, "refractive_index_at_589_nm": 1.73, "refractive_index_at_589_nm_by_polarisation": {"across c": 1.73, "along c": 1.72}, "birefringence_at_long_wavelengths": 0.015, "birefringence_at_589_nm": 0.02, "abbe_number": 35, "onset_of_direct_absorption_at_1_per_μm_eV": 3.35, "onset_above_band_gap_eV": 0.62, "onset_of_direct_absorption_at_10_per_μm_eV": 6.17, "direct_absorption_at_589_nm_per_μm": 0, "efficiency_of_an_ideal_solar_cell_0.5_μm_thick_by_direct_absorption_percent": 2.2}, "ground_state": {"method": "r²SCAN", "program": "dft", "energy_above_hull_meV_per_atom": 35, "magnetic_order": "antiferromagnetic"}, "notes_on_the_results": {"notes": ["Spin–orbit coupling takes much of r²SCAN's gap, so this spectrum, which lacks it, may be far from the real one.", "Every transition is moved up by 1.93 eV, which makes the least direct gap 2.75 eV, as in HSE06. That is also its band gap, to within 0.02 eV.", "The transition across r²SCAN's least direct gap is forbidden or nearly so: its Kane energy 2|p|²/m is under 0.01 eV. No transition at that point up to 3.0 eV higher has a mean Kane energy of 1 eV.", "Direct absorption that is under 1 per μm, but can still matter in a thick piece, begins at the least direct gap of 2.75 eV.", "Some polarisation reaches 1 per μm at 3.04 eV, and each has done so by 4.87 eV. But they don't all reach it at once until 5.35 eV. By axis, it is first reached at 3.35 eV across c and 3.04 eV along c.", "Up to 10 eV, the mean ε₂, smoothed by 0.1 eV, has peaks of 0.23 at 3.5 eV and 2.0 at 7.7 eV.", "Sunlight (AM1.5G) offers 3.7 mA/cm² above the band gap of 2.74 eV, of which a film 500 nm thick on a mirror, with no reflection at its front, absorbs 1.0. With only the radiative loss of a perfect absorber with that gap, a film's efficiency would be 2.2%. That is as uncertain as the absorption near the edge.", "The shift exceeds the gap that it corrects, so the strength of the absorption near the edge is uncertain. Where that absorption is strong, the index is uncertain too, even at long wavelengths. In a magnet one shift for all transitions is crude, and those within an ion's own shell, which colour many such crystals, are missing. Its magnetic order, with its orbitals, has less symmetry than the given structure, and so adds to any difference between polarisations. Domains, or warmth, would average that part out. With Tl and Pu, spin–orbit coupling could lower the edge by anything from almost nothing to about 1.2 eV, and no value from this spectrum is corrected for that. If p, d or f levels of Tl and Pu form a band edge, spin–orbit coupling mixes them, which can brighten a weak or forbidden transition, though not one that parity forbids, and can shrink the spread between polarisations. r²SCAN misplaces the f levels of Pu, so the transitions from or to them are unreliable.", "The order of its spins splits polarisations that the given structure makes alike, so the spread of the onsets is unsure, and the birefringence may owe something to that order.", "The remaining notes are on the crystal's structure and ground state.", "The ground state's moments on plutonium are the spins alone, without the orbital moments that spin–orbit coupling brings. The real moments on plutonium, and their order, may be quite different, or they may vanish.", "In its magnetic order, a distortion strains the crystal by up to 0.9%, which is averaged out in the structure that is given."]}, "run_times": {"this_property": ["HSE06 single point, 2 runs (12 atoms, 32 k-points, spin-polarised): 90 s to 2.0 min each on 16 vCPUs.", "PBEsol+U single point, 2 runs (12 atoms, 18 k-points, spin-polarised): 9 to 17 s each on 4 vCPUs (Intel Xeon).", "PBEsol+U search for the lowest filling of the orbitals (12 atoms, 18 k-points, spin-polarised, light settings): 1.9 min on 4 vCPUs (Intel Xeon).", "r²SCAN single point with independent-particle optics, 2 runs (12 atoms, 200 k-points, spin-polarised): 18 s (1 k-point for the optics, 41 empty bands) and 3.9 min (67 empty bands, k·p interpolation between the k-points) on 16 vCPUs (Intel Xeon).", "Together these used 2.2 vCPU-hours."]}}